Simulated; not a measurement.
{"material": "amorphous SiO₂/largely crystalline HfO₂ with an oxide layer of 75% Po and 25% Dy", "family": "dipole layers between amorphous silica and largely crystalline hafnia", "design": {"dopant": "Dy", "codopant": "Po", "share": 75}, "added_cations_1e14_per_cm2": {"Dy": 1.81, "Po": 5.44}, "method": "Learned potentials made this structure. NEP89 quenched the two films, and PET-MAD relaxed them, and then, with every mass set to 25 u, melted the middle of the stack at 5000 K, held it at 3200 K for 4.5 ps, cooled it to 1400 K in 9 ps and then to 100 K, and relaxed it. r²SCAN in our DFT code at 500 eV (PAW, Γ point, dipole correction) then relaxed it for up to 12 steps, towards 0.12 eV/Å. Atoms tagged 0 stayed where the potentials put them, and those tagged 2 moved as one body. The undoped stacks' and crystalline oxides' values were calculated beforehand in our DFT code, with the same PAW files. A threshold shift is the vacuum step of a blank, which is the same stack with a layer of HfO₂, less this stack's. The learned potential is poor for open 4f shells, so it melted Y in place of Dy, and only the DFT relaxation tells the two apart. There Dy is trivalent, with its 4f electrons held in the core, so their levels are left out of the gap.", "check_against_measurements": "This method missed its check: for six elements, differences between mean shifts were 0.32 V off, where 0.25 was allowed and predicting no change gives 0.44. That supports a large change's direction, and not its size. The other quantities are unchecked. Measured with Dy alone, in other stacks: about −0.25 V from a 1 nm cap, of which an unknown share reached the interface (Van Elshocht et al., Journal of Vacuum Science and Technology B 27, 209, 2009). No measured shift was compared for Po.", "limits": "There is no silicon channel, gate metal or fixed charge, and the layer was put at the interface by hand. The potentials have no explicit long-range electrostatics. PET-MAD's energies favour large dipoles more than r²SCAN's do, so it probably exaggerates differences between layers. The slab's free faces can set its gap. The melt's height is fixed by an assumed volume for each oxide, which the added thickness mostly repeats.", "note": "This is one small glass. Its step scatters from glass to glass by 0.6 to 1.2 V, depending on the layer, so only the mean of many is a prediction. A state's shares are as our DFT code divides it among the atoms, and another division would give other shares.", "caution": "Some of these results are doubtful; see the notes after them.", "zero_of_the_shifts": "The blank only adds HfO₂ to HfO₂, which should shift nothing, yet its vacuum step lies 0.26 ± 0.05 V from that of the stack with no layer, for an unknown cause. So the zero of these shifts is unsure by about that much, and those from the blank were mostly more negative than the measured ones.", "threshold_shift_of_all_cells_V": {"mean": -0.756, "standard_error": 0.068, "cells": 127, "mean_from_the_stack_with_no_layer": -0.495}, "r2SCAN": {"vacuum_step_hafnia_less_silica_eV": -0.787, "slab_gap_eV": 2.945, "highest_filled_state_shares": {"O": 0.94, "Si": 0.0, "Hf": 0.05, "Po": 0.0, "Dy": 0.0}, "lowest_empty_state_shares": {"O": 0.47, "Si": 0.02, "Hf": 0.01, "Po": 0.5, "Dy": 0.0}, "threshold_shift_V": -0.835, "largest_force_left_eV_per_angstrom": 0.081, "dopants": {"Dy": {"effective_coordination_number": 5.79, "oxygen_bond_angstrom": 2.3, "share_of_its_oxygens_on_Si": 0.25, "share_of_its_oxygens_on_Hf": 0.75}, "Po": {"effective_coordination_number": 3.58, "oxygen_bond_angstrom": 2.069, "share_of_its_oxygens_on_Si": 0.47, "share_of_its_oxygens_on_Hf": 0.37}}, "Si_O_Si_bridges": 39, "oxygens_on_one_Si": 18, "O_O_bonds": 0}, "structure_from_the_learned_potentials": {"cell_angstrom": [10.5, 10.5, 29.0], "elements": "O Si O Si O O O Si Si Si Si O O O O O O O Si O O O O O O O O Si Si O O O Si Si Si Si O O O O O Si O Si Si O O Si O O O Si Si Si O O Si O O O O O O O O O O Si Si O O Si O O O O Hf O Hf O Hf O O O O O O O Hf O O O O Hf O Hf Hf Hf Hf Hf O O O O O O O O Hf Hf O O O O O O O O Hf Hf O O Hf O Hf O O Hf O Hf O Hf O O Hf O Hf O Hf Hf O Hf O O O Po O O O O Po O Dy O Po O O O Dy O Po Po O O Po O O", "tags": "11100011011101111000110011011101001011001111000111100000000100000100000112211211111112122112122122112222121111211122211212222222211211212212112211111111111111111111111", "positions_angstrom": [[8.856, 3.577, 11.095], [1.693, 6.845, 14.656], [7.006, 2.431, 9.724], [8.991, 2.382, 6.104], [5.299, 9.043, 7.004], [9.316, 6.219, 5.018], [0.294, 2.702, 12.636], [7.342, 3.773, 10.559], [4.609, 7.704, 7.587], [0.842, 5.454, 9.943], [8.366, 6.129, 17.204], [1.359, 0.094, 9.953], [9.418, 9.768, 7.366], [7.382, 0.392, 13.218], [7.332, 5.166, 9.657], [0.517, 5.054, 11.494], [4.09, 5.274, 9.472], [3.86, 3.095, 7.892], [1.38, 1.75, 6.464], [6.755, 5.609, 5.011], [1.925, 6.707, 9.945], [4.38, 7.779, 9.184], [10.026, 8.776, 5.018], [5.055, 3.831, 5.752], [8.087, 7.585, 17.853], [9.066, 0.732, 9.545], [8.08, 2.36, 7.458], [3.568, 6.706, 10.103], [9.956, 4.022, 12.195], [9.122, 4.772, 13.361], [10.437, 7.407, 7.216], [1.621, 7.226, 16.249], [5.292, 5.45, 5.685], [2.692, 6.386, 6.036], [2.592, 0.871, 9.192], [8.342, 5.941, 8.644], [4.008, 6.887, 11.627], [9.9, 5.729, 9.246], [0.071, 2.704, 6.377], [8.96, 0.892, 5.4], [1.74, 4.226, 9.305], [8.133, 0.079, 14.665], [3.263, 6.655, 14.228], [10.268, 10.302, 10.255], [9.948, 10.167, 5.868], [8.339, 5.241, 7.204], [8.464, 3.611, 5.186], [7.753, 1.382, 8.744], [2.199, 0.675, 12.791], [7.297, 0.676, 15.904], [7.135, 5.08, 17.586], [4.161, 2.634, 6.37], [5.199, 0.071, 7.519], [8.218, 5.172, 5.584], [0.951, 0.298, 5.865], [2.693, 2.35, 5.698], [10.4, 7.28, 5.585], [2.547, 5.174, 7.129], [3.906, 0.121, 8.497], [10.134, 8.784, 9.659], [8.208, 7.57, 8.485], [5.4, 6.366, 7.052], [3.919, 6.022, 5.001], [6.625, 0.3, 8.226], [1.715, 1.569, 8.027], [3.185, 1.865, 10.335], [4.995, 1.237, 6.392], [9.597, 8.398, 8.216], [3.162, 4.442, 8.456], [3.12, 7.67, 6.93], [1.366, 6.71, 5.184], [8.241, 4.747, 14.714], [10.068, 10.18, 11.849], [1.877, 9.759, 23.994], [1.878, 6.261, 23.999], [8.275, 3.435, 19.368], [3.106, 4.418, 19.296], [1.875, 2.758, 23.995], [2.028, 9.09, 16.915], [5.732, 6.431, 20.393], [5.013, 0.959, 19.77], [2.176, 8.314, 18.745], [5.398, 9.44, 11.873], [3.175, 6.224, 19.974], [5.035, 4.401, 18.501], [4.282, 4.511, 21.985], [5.694, 9.509, 20.387], [9.532, 4.517, 21.984], [3.028, 8.01, 23.57], [6.624, 4.815, 14.278], [0.34, 10.113, 20.292], [9.535, 8.009, 21.986], [5.527, 3.112, 16.065], [3.024, 1.009, 23.567], [6.803, 1.012, 22.182], [0.701, 10.089, 13.552], [0.442, 9.759, 22.465], [5.693, 6.261, 22.469], [3.837, 8.101, 19.891], [7.099, 7.856, 19.704], [9.528, 1.016, 21.982], [1.557, 4.511, 22.18], [9.568, 9.763, 23.933], [9.566, 2.763, 23.935], [0.081, 9.354, 17.302], [9.57, 6.261, 23.941], [4.073, 3.067, 13.522], [8.173, 6.048, 19.961], [0.266, 0.978, 16.571], [9.966, 4.585, 19.783], [6.807, 4.512, 22.179], [5.338, 7.982, 18.372], [0.261, 2.556, 20.359], [0.997, 5.386, 14.72], [4.278, 1.01, 21.985], [7.129, 6.26, 23.998], [4.319, 9.762, 23.943], [9.698, 0.547, 14.709], [8.848, 0.835, 19.872], [8.274, 1.011, 23.567], [0.711, 2.875, 16.221], [4.319, 6.258, 23.938], [8.278, 8.01, 23.569], [1.562, 8.01, 22.179], [3.024, 4.508, 23.569], [7.126, 2.763, 23.996], [6.809, 8.009, 22.181], [5.689, 2.762, 22.469], [7.128, 9.759, 23.996], [1.794, 1.021, 19.78], [5.836, 7.804, 13.836], [5.69, 9.76, 22.47], [0.306, 6.289, 20.381], [4.85, 0.378, 17.807], [0.439, 2.761, 22.466], [1.11, 8.11, 13.75], [8.276, 4.511, 23.568], [1.553, 1.01, 22.178], [1.016, 4.709, 16.637], [0.441, 6.262, 22.469], [5.769, 2.846, 20.432], [6.672, 4.606, 19.802], [4.284, 8.016, 21.988], [4.316, 2.76, 23.937], [3.297, 2.39, 19.723], [2.404, 2.562, 12.155], [8.444, 3.411, 15.569], [8.442, 9.358, 19.817], [3.952, 8.992, 15.907], [8.119, 8.953, 14.553], [3.989, 8.317, 13.122], [9.403, 1.33, 18.02], [10.385, 8.205, 19.218], [3.024, 4.676, 17.099], [7.193, 8.849, 12.604], [1.207, 4.302, 18.718], [9.792, 5.497, 17.725], [7.016, 1.064, 19.139], [7.496, 2.437, 17.29], [6.256, 3.836, 11.759], [5.038, 5.002, 16.503], [5.702, 9.384, 16.782], [1.573, 10.403, 15.351], [1.81, 0.694, 17.859], [6.041, 2.909, 13.631], [8.463, 6.114, 15.578], [3.276, 10.187, 20.061]]}, "structure_after_r2SCAN": {"cell_angstrom": [10.5, 10.5, 29.0], "elements": "O Si O Si O O O Si Si Si Si O O O O O O O Si O O O O O O O O Si Si O O O Si Si Si Si O O O O O Si O Si Si O O Si O O O Si Si Si O O Si O O O O O O O O O O Si Si O O Si O O O O Hf O Hf O Hf O O O O O O O Hf O O O O Hf O Hf Hf Hf Hf Hf O O O O O O O O Hf Hf O O O O O O O O Hf Hf O O Hf O Hf O O Hf O Hf O Hf O O Hf O Hf O Hf Hf O Hf O O O Po O O O O Po O Dy O Po O O O Dy O Po Po O O Po O O", "tags": "11100011011101111000110011011101001011001111000111100000000100000100000112211211111112122112122122112222121111211122211212222222211211212212112211111111111111111111111", "positions_angstrom": [[8.914, 3.603, 11.139], [1.778, 7.264, 14.616], [7.051, 2.435, 9.755], [8.991, 2.382, 6.104], [5.299, 9.043, 7.004], [9.316, 6.219, 5.018], [0.405, 2.881, 12.724], [7.397, 3.78, 10.588], [4.609, 7.704, 7.587], [0.852, 5.484, 9.899], [8.422, 6.591, 17.048], [1.383, 0.105, 9.942], [9.418, 9.768, 7.366], [7.439, 0.957, 13.088], [7.361, 5.154, 9.66], [0.58, 5.117, 11.455], [4.074, 5.275, 9.497], [3.86, 3.095, 7.892], [1.38, 1.75, 6.464], [6.755, 5.609, 5.011], [1.932, 6.735, 9.867], [4.409, 7.786, 9.176], [10.026, 8.776, 5.018], [5.055, 3.831, 5.752], [8.063, 8.049, 17.65], [9.078, 0.75, 9.504], [8.08, 2.36, 7.458], [3.564, 6.733, 10.079], [10.009, 4.138, 12.214], [9.173, 5.037, 13.264], [10.437, 7.407, 7.216], [1.681, 7.644, 16.204], [5.292, 5.45, 5.685], [2.692, 6.386, 6.036], [2.614, 0.901, 9.192], [8.342, 5.941, 8.644], [3.98, 7.03, 11.593], [9.907, 5.745, 9.224], [0.071, 2.704, 6.377], [8.96, 0.892, 5.4], [1.734, 4.228, 9.291], [8.107, 0.588, 14.563], [3.37, 7.064, 14.259], [10.285, 10.347, 10.226], [9.948, 10.167, 5.868], [8.339, 5.241, 7.204], [8.464, 3.611, 5.186], [7.751, 1.392, 8.74], [2.293, 0.884, 12.676], [7.238, 1.232, 15.758], [7.234, 5.508, 17.472], [4.161, 2.634, 6.37], [5.199, 0.071, 7.519], [8.218, 5.172, 5.584], [0.951, 0.298, 5.865], [2.693, 2.35, 5.698], [10.4, 7.28, 5.585], [2.547, 5.174, 7.129], [3.906, 0.121, 8.497], [10.128, 8.814, 9.662], [8.208, 7.57, 8.485], [5.4, 6.366, 7.052], [3.919, 6.022, 5.001], [6.625, 0.3, 8.226], [1.715, 1.569, 8.027], [3.216, 1.931, 10.282], [4.995, 1.237, 6.392], [9.597, 8.398, 8.216], [3.162, 4.442, 8.456], [3.12, 7.67, 6.93], [1.366, 6.71, 5.184], [8.249, 5.113, 14.587], [10.058, 10.338, 11.821], [2.004, 10.314, 23.864], [2.005, 6.816, 23.868], [8.379, 3.939, 19.292], [3.204, 4.97, 19.241], [2.003, 3.313, 23.864], [2.048, 9.561, 16.819], [5.854, 6.98, 20.258], [5.106, 1.5, 19.668], [2.255, 8.858, 18.654], [5.366, 9.995, 11.884], [3.272, 6.783, 19.873], [5.115, 4.993, 18.43], [4.409, 5.066, 21.855], [5.79, 10.04, 20.24], [9.659, 5.071, 21.853], [3.155, 8.564, 23.44], [6.642, 5.165, 14.135], [0.425, 10.666, 20.168], [9.663, 8.563, 21.855], [5.514, 3.622, 16.02], [3.152, 1.564, 23.437], [6.93, 1.566, 22.051], [0.731, 10.483, 13.509], [0.569, 10.314, 22.335], [5.82, 6.815, 22.339], [3.93, 8.656, 19.789], [7.194, 8.39, 19.534], [9.656, 1.57, 21.852], [1.684, 5.066, 22.05], [9.696, 10.318, 23.803], [9.694, 3.318, 23.804], [0.125, 9.802, 17.205], [9.697, 6.815, 23.81], [4.052, 3.264, 13.425], [8.296, 6.596, 19.813], [0.319, 1.507, 16.466], [10.061, 5.13, 19.675], [6.934, 5.067, 22.049], [5.375, 8.533, 18.229], [0.373, 3.093, 20.225], [1.064, 5.826, 14.618], [4.406, 1.565, 21.854], [7.256, 6.815, 23.867], [4.446, 10.316, 23.812], [9.697, 0.927, 14.664], [8.943, 1.367, 19.767], [8.401, 1.566, 23.436], [0.77, 3.392, 16.15], [4.446, 6.813, 23.808], [8.406, 8.565, 23.439], [1.689, 8.565, 22.048], [3.152, 5.063, 23.438], [7.253, 3.317, 23.866], [6.936, 8.564, 22.05], [5.816, 3.317, 22.338], [7.255, 10.314, 23.865], [1.891, 1.564, 19.661], [5.879, 8.084, 13.577], [5.817, 10.314, 22.339], [0.428, 6.819, 20.26], [4.894, 0.961, 17.694], [0.566, 3.316, 22.335], [1.241, 8.538, 13.706], [8.404, 5.066, 23.438], [1.68, 1.565, 22.048], [1.109, 5.225, 16.569], [0.568, 6.816, 22.339], [5.875, 3.392, 20.291], [6.784, 5.143, 19.692], [4.411, 8.571, 21.857], [4.443, 3.315, 23.807], [3.39, 2.926, 19.596], [2.49, 2.766, 12.052], [8.446, 3.79, 15.46], [8.532, 9.88, 19.674], [3.988, 9.543, 15.795], [7.934, 9.462, 14.469], [4.03, 8.566, 12.952], [9.434, 1.83, 17.886], [10.488, 8.733, 19.182], [3.128, 5.187, 17.014], [7.166, 9.377, 12.494], [1.313, 4.863, 18.63], [9.859, 6.003, 17.586], [7.1, 1.562, 19.031], [7.514, 2.939, 17.241], [6.296, 3.888, 11.757], [5.095, 5.515, 16.442], [5.702, 9.947, 16.694], [1.603, 10.898, 15.26], [1.842, 1.187, 17.745], [6.031, 3.214, 13.691], [8.491, 6.504, 15.416], [3.361, 10.728, 19.959]]}, "notes_on_the_results": {"known_limit": "Where our DFT code holds a lanthanide's 4f shell in the core, it uses pslibrary's PAW files with an added f projector. That projector was set by agreement with VASP, so a repeat in VASP isn't wholly independent. "}, "run_times": ["melt and quench of 2 cells with the learned potential PET-MAD, 64 runs (167 atoms): 2,096 to 4,806 s each on 4 vCPUs (AMD EPYC, Intel Xeon).", "r²SCAN relaxation in our DFT code, 128 runs (167 atoms): 538 to 2,374 s each on 16 vCPUs (AMD EPYC, Intel Xeon).", "HSE06 single point in our DFT code, 4 runs (167 atoms): 766 to 1,958 s each on 16 vCPUs (AMD EPYC, Intel Xeon)."]}